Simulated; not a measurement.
{"material": "amorphous Al₇₂Ge₂₈ oxide", "family": "silicate glasses and oxynitrides", "design": {"base": "Al", "second": "Ge", "second_percent": 28, "third": null, "third_percent": 0, "fourth": null, "fourth_percent": 0, "nitrogen": 0}, "nominal_atomic_percent": {"Al": 27.27, "Ge": 10.61, "O": 62.12}, "method": "One cell of this glass, which learned potentials quenched from the melt and DFT then relaxed. One cell's values scatter about the glass's. Springs kept the hot anions from pairing. So fast a quench leaves more disorder than a real glass has, and the composition may really crystallise or unmix. VASP then calculated the cells in r²SCAN+rVV10 at one k-point, without spin. A cell counts as relaxed if no force is over 0.15 eV/Å. A learned potential proposes how the ions follow a strain or a field, and directions in which it slides are pinned. That can leave one cell's modulus a fifth too high. The moduli are Voigt's averages, an upper bound. Neighbours are counted within 1.32 times the cation's usual distance to its three nearest anions, and their means are over the cations. The mean bond length averages each kind of bond's median. The formation energy is from the elements' crystals and molecules, whose runs had their own cutoff and k-meshes, with no correction. The electrons' responses are plain r²SCAN's. The spectrum is of independent electrons on a finer mesh, with the empty bands raised by HSE06's shift. Tauc's line is fitted where α is 30,000 to 200,000 per cm, and no gap is given where it ends well below the cells' lowest transitions. The index is at 633 nm, from ε∞ in a finite field, with that spectrum's dispersion.", "check_against_measurements": {"summary": "Against measurements on dense films and bulk glasses of oxides and oxynitrides, this method's mean error, and its root-mean-square error in a change, were: density 1% low and 5% (45 cases); Young's modulus 18% low and 21% (29 cases); index 1% high and 3% (34 cases); dielectric constant κ 3% low and 37% (76 cases); Tauc gap 13% low and 23% (31 cases, and 1 with no value). Over amorphous materials of all sorts, they were 1% high and 2% for 50 bond lengths, and 1% high and 13% for 53 coordination numbers. No formation energy or thermal conductivity was compared.", "properties": {"density": {"bar": "met", "least_change_taken_as_resolved": "12%"}, "Young's modulus": {"bar": "missed, with an error in a change of 21% (23% among films), against a bar of 11% and 64% for predicting no change", "least_change_taken_as_resolved": "26%"}, "refractive index": {"bar": "missed, with an error in a change of 4.1% among films, against a bar of 3.5% and 19% for predicting no change", "least_change_taken_as_resolved": "7%"}, "dielectric constant κ": {"bar": "missed, with an error in a change of 37% (45% among films), against a bar of 15% and 90% for predicting no change", "least_change_taken_as_resolved": "45%"}, "Tauc gap": {"bar": "missed, with an error in a change of 23%, against a bar of 9% and 39% for predicting no change", "least_change_taken_as_resolved": "26%"}, "mean bond length": {"bar": "missed, with an error in a change of 2.7% among films, against a bar of 2% and 22% for predicting no change", "least_change_taken_as_resolved": "4%"}, "mean coordination number": {"bar": "missed, with an error in a change of 13% (15% among films), against a bar of 10% and 69% for predicting no change", "least_change_taken_as_resolved": "17%"}}}, "atoms_in_the_cell": {"Al": 28, "Ge": 11, "O": 64}, "density_g_per_cm3": 3.634, "youngs_modulus_gpa": 112.93, "mean_coordination": 4.513, "mean_bond_length_angstrom": 1.803, "formation_energy_ev_per_atom": -2.727, "static_dielectric_constant": 9.499, "refractive_index": 1.707, "tauc_gap_ev": 4.602, "bulk_modulus_gpa": 83.983, "shear_modulus_gpa": 44.256, "electronic_dielectric_constant": 2.865, "hse06_gap_between_levels_at_gamma_ev": 4.523, "failures": [], "structure_from_the_learned_potential": {"cubic_cell_side_angstrom": 10.552, "positions_angstrom": {"Al": [[1.595, 4.776, 8.312], [0.845, 5.944, 0.667], [7.564, 4.125, 4.918], [3.713, 4.529, 0.987], [0.923, 7.51, 7.5], [1.142, 6.738, 4.117], [9.408, 6.984, 9.152], [6.458, 8.703, 1.915], [4.527, 1.856, 10.094], [0.584, 3.279, 0.902], [9.599, 7.912, 2.086], [4.105, 7.708, 3.465], [9.082, 10.424, 1.138], [8.222, 8.166, 6.705], [7.139, 5.567, 7.755], [9.651, 10.127, 8.465], [3.302, 9.689, 8.553], [9.812, 5.429, 6.257], [3.111, 8.346, 6.018], [4.674, 5.208, 9.161], [6.361, 7.198, 4.956], [0.787, 8.551, 10.458], [7.204, 10.207, 4.2], [3.719, 7.716, 0.367], [4.2, 0.019, 2.593], [8.301, 4.561, 0.011], [7.108, 0.13, 7.082], [7.062, 5.7, 2.627]], "Ge": [[1.278, 9.74, 3.585], [3.505, 4.629, 4.036], [7.619, 1.581, 9.534], [9.824, 4.923, 2.954], [5.245, 3.491, 6.422], [9.698, 1.715, 3.589], [1.049, 3.17, 5.579], [4.463, 0.69, 5.711], [1.654, 1.794, 8.282], [2.2, 0.49, 0.688], [6.24, 8.24, 9.144]], "O": [[5.972, 7.309, 2.96], [2.721, 8.954, 4.295], [8.237, 9.143, 2.129], [10.336, 5.595, 4.601], [10.549, 8.591, 8.816], [0.261, 8.287, 3.514], [7.575, 1.606, 7.818], [8.434, 2.892, 10.194], [0.463, 0.589, 8.263], [4.249, 6.042, 0.269], [9.991, 2.77, 5.084], [0.7, 4.502, 6.76], [6.076, 1.154, 10.151], [3.21, 1.084, 9.005], [2.321, 10.329, 2.288], [6.153, 0.167, 5.595], [8.059, 8.04, 8.632], [6.568, 8.355, 0.278], [8.71, 0.129, 9.934], [1.009, 1.647, 0.508], [9.204, 1.355, 1.936], [3.622, 10.028, 6.678], [6.404, 2.932, 5.291], [0.003, 9.463, 1.199], [6.117, 9.556, 7.979], [1.624, 7.206, 5.814], [4.649, 7.752, 5.186], [4.513, 1.987, 6.895], [4.424, 3.589, 10.201], [0.621, 6.18, 8.803], [0.549, 0.63, 4.127], [1.972, 7.349, 0.434], [5.844, 4.286, 7.878], [2.022, 3.755, 4.272], [3.886, 1.035, 1.032], [2.104, 9.736, 10.086], [5.879, 6.512, 8.796], [1.953, 4.48, 0.786], [4.204, 4.669, 5.621], [1.971, 2.084, 6.572], [5.942, 10.128, 2.879], [0.631, 6.07, 2.442], [2.447, 8.342, 7.751], [4.364, 8.662, 9.561], [9.743, 7.101, 6.893], [3.214, 5.225, 8.247], [7.004, 6.886, 6.574], [7.559, 8.59, 4.941], [8.354, 0.893, 4.351], [2.952, 6.321, 3.618], [1.222, 3.257, 9.094], [8.716, 9.874, 6.985], [4.131, 8.627, 1.903], [4.304, 4.167, 2.59], [8.271, 4.679, 6.452], [0.089, 3.291, 2.644], [8.307, 4.044, 3.328], [10.012, 4.672, 0.612], [9.996, 7.23, 0.34], [8.421, 5.487, 9.038], [6.609, 5.523, 4.365], [7.018, 5.08, 1.026], [3.921, 0.93, 4.1], [8.707, 6.466, 2.651]]}}, "structure_relaxed_by_dft": {"cubic_cell_side_angstrom": 10.562, "positions_angstrom": {"Al": [[1.593, 4.778, 8.319], [0.855, 5.949, 0.676], [7.566, 4.122, 4.925], [3.718, 4.53, 0.985], [0.921, 7.515, 7.502], [1.143, 6.745, 4.118], [9.419, 6.99, 9.163], [6.471, 8.703, 1.924], [4.538, 1.856, 10.102], [0.581, 3.281, 0.903], [9.619, 7.917, 2.087], [4.102, 7.728, 3.473], [9.092, 10.426, 1.137], [8.223, 8.171, 6.713], [7.146, 5.578, 7.768], [9.664, 10.129, 8.468], [3.305, 9.694, 8.561], [9.822, 5.431, 6.263], [3.108, 8.355, 6.025], [4.678, 5.219, 9.17], [6.363, 7.204, 4.961], [0.794, 8.558, 10.462], [7.198, 10.223, 4.213], [3.724, 7.722, 0.371], [4.207, 0.03, 2.597], [8.312, 4.567, 0.014], [7.117, 0.14, 7.086], [7.076, 5.693, 2.635]], "Ge": [[1.282, 9.758, 3.58], [3.506, 4.637, 4.041], [7.637, 1.588, 9.542], [9.836, 4.931, 2.958], [5.246, 3.5, 6.439], [9.697, 1.729, 3.584], [1.047, 3.169, 5.581], [4.458, 0.7, 5.724], [1.655, 1.792, 8.289], [2.209, 0.49, 0.682], [6.245, 8.254, 9.156]], "O": [[5.98, 7.316, 2.972], [2.725, 8.96, 4.296], [8.252, 9.143, 2.128], [10.353, 5.596, 4.606], [10.556, 8.592, 8.823], [0.269, 8.296, 3.508], [7.582, 1.62, 7.822], [8.46, 2.901, 10.196], [0.475, 0.571, 8.269], [4.251, 6.045, 0.269], [9.993, 2.779, 5.091], [0.706, 4.51, 6.763], [6.092, 1.164, 10.166], [3.213, 1.081, 9.02], [2.333, 10.334, 2.283], [6.153, 0.174, 5.606], [8.066, 8.04, 8.642], [6.578, 8.391, 0.281], [8.731, 0.128, 9.938], [1.017, 1.654, 0.51], [9.211, 1.353, 1.926], [3.62, 10.036, 6.691], [6.396, 2.936, 5.294], [0.009, 9.468, 1.197], [6.131, 9.575, 7.986], [1.616, 7.221, 5.815], [4.651, 7.761, 5.194], [4.516, 1.994, 6.923], [4.429, 3.591, 10.208], [0.615, 6.183, 8.801], [0.548, 0.642, 4.12], [1.976, 7.352, 0.427], [5.852, 4.297, 7.895], [2.029, 3.745, 4.269], [3.9, 1.035, 1.03], [2.112, 9.736, 10.093], [5.888, 6.516, 8.811], [1.955, 4.48, 0.791], [4.197, 4.677, 5.636], [1.973, 2.077, 6.571], [5.945, 10.126, 2.891], [0.637, 6.085, 2.445], [2.443, 8.348, 7.758], [4.367, 8.663, 9.566], [9.748, 7.108, 6.892], [3.216, 5.215, 8.26], [7.006, 6.89, 6.581], [7.554, 8.603, 4.952], [8.354, 0.897, 4.345], [2.952, 6.331, 3.626], [1.21, 3.259, 9.097], [8.72, 9.88, 6.996], [4.136, 8.629, 1.903], [4.309, 4.174, 2.59], [8.275, 4.687, 6.457], [0.084, 3.291, 2.646], [8.307, 4.056, 3.333], [10.024, 4.682, 0.619], [10.012, 7.236, 0.339], [8.431, 5.493, 9.05], [6.612, 5.526, 4.374], [7.023, 5.08, 1.028], [3.918, 0.934, 4.107], [8.718, 6.47, 2.65]]}}, "run_times": ["melt and quench on the learned potential PET-MAD-S 1.6 (with VASP's single points, to correct its pressure), 6 runs (100 to 103 atoms): 3,711 to 9,202 s each on 4 vCPUs (AMD EPYC, Intel Xeon).", "r²SCAN+rVV10 relaxation in VASP, 6 runs (100 to 103 atoms): 327 to 580 s each on 16 vCPUs (AMD EPYC, Intel Xeon).", "r²SCAN response to a field in VASP, 4 runs (103 atoms): 665 to 1,542 s each on 16 vCPUs (AMD EPYC, Intel Xeon).", "r²SCAN+rVV10 force constants in VASP, 4 runs (103 atoms): 856 to 1,238 s each on 16 vCPUs (AMD EPYC).", "r²SCAN+rVV10 elastic constants in VASP, 6 runs (100 to 103 atoms): 1,424 to 3,075 s each on 16 vCPUs (AMD EPYC).", "HSE06 levels in VASP, 4 runs (103 atoms): 160 to 234 s each on 16 vCPUs (AMD EPYC, Intel Xeon).", "r²SCAN optical spectrum in VASP, 4 runs (103 atoms): 450 to 948 s each on 16 vCPUs (AMD EPYC, Intel Xeon)."]}